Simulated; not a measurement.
{"formula": "KTl2CeOF5", "space_group": "I4mm", "property": "spin–orbit splittings at the band edges", "method": {"name": "r²SCAN with spin–orbit coupling", "program": "dft", "known_error": "In our tests on 11 semiconductors with no atom heavier than tellurium, r²SCAN's split-off energies were typically 5% under the measured ones (in Carrier and Wei, arXiv:cond-mat/0403409), while its gaps are usually too narrow, and its spin splittings have had only one test against measurement (Sakano et al., arXiv:1205.3005)."}, "notes": ["The bands, and so the gap, were made self-consistent with spin–orbit coupling, with no atom moved.", "Coordinates of k are in the reciprocal axes of the conventional cell.", "The remaining notes are on the crystal's structure and ground state.", "The gap of a halide in r²SCAN is typically 25 to 35% too narrow, by our tests.", "With spin–orbit coupling a gap in r²SCAN is usually too narrow, so it needn't be nearer the real one than the gap without."], "values": {"r²SCAN_gap_without_the_coupling_eV": 2.66, "r²SCAN_gap_with_the_coupling_eV": 2.54, "valence_top_at": "near k = (0.01, 0, 1)", "conduction_bottom_at": "near k = (0.43, 0, 0)", "valence_spin_splitting_meV": 0, "valence_spin_splitting_coefficient_α_eV_Å": "under 0.05", "conduction_spin_splitting_meV": 13}, "structure": {"cell": {"a": 6.661, "c": 9.446}, "sites": [["K", "2a", 0, 0, 0], ["Tl", "4b", 0, 0.5, 0.2081], ["Ce", "2a", 0, 0, 0.4932], ["O", "2a", 0, 0, 0.2903], ["F", "2a", 0, 0, 0.7321], ["F", "8c", 0.2364, 0.2364, 0.5408]], "relaxed_in": "r²SCAN", "starting_structure": "a calculated one from the Alexandria database"}, "ground_state": {"method": "r²SCAN", "program": "dft", "energy_above_hull_meV_per_atom": 116, "magnetic_order": "none"}, "notes_on_the_results": {"notes": ["Without the coupling, neither edge is a threefold level that lies clear of the other bands, so no split-off energy is given.", "Spins at the valence edge: the band's two branches lie within 1 meV of each other. Near the zone-boundary point k = (0, 0, 1) they have no splitting that is linear in k, or one with a coefficient under 0.05 eV Å.", "Spins at the conduction edge: the band's two branches lie 13 meV apart. The edge is a valley away from the k-points at which time reversal makes them meet, so it has no linear coefficient."]}, "run_times": {"this_property": ["r²SCAN+SOC single point with band energies (10 atoms, 75 k-points, with a search for the band edges over many further k-points): 28 s on 16 vCPUs (Intel Xeon)."]}}